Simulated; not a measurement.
{"formula": "TiCrGaC", "space_group": "P-3m1", "property": "relaxed structure and formation energy", "method": {"name": "r²SCAN", "program": "dft", "known_error": "On magnetic metals in our tests, it missed measured formation enthalpies by 0.08 eV per atom and volumes by 2% on average. Its competing phases and elements may have used any of our builds. Put on one zero, their energies agreed within 0.13 meV per atom in nine of ten, but about one magnetic run in fifty ended in another state."}, "notes": ["A learned potential took the relaxation's first steps, and DFT finished it. No distortion of lower symmetry was looked for, except any that an order of spins or orbitals brings, so the crystal may be unstable against one.", "The hull is built from a list of measured and predicted phases of these elements, in the same method. Most of those were relaxed by a learned potential and then loosely by DFT, which in a few left the potential's cell as it was.", "In our tests the cohesive energies of 22 transition metals missed by 0.4 eV per atom on average, and a compound carries its elements' errors in proportion.", "The states at the Fermi level are averaged over about 0.1 eV.", "A label such as C1 counts that element's sites, in the structure's order.", "Our list of phases has no other structure of this formula, so none was compared.", "r²SCAN puts the magnetic metals Cr, Fe and Co too low in energy beside many of their compounds, so one that has been made can seem unstable, most of all where that element is among its competing phases. In our tests, the formation energies of CoSb, Co₂P, Zr₂Co, HfCo₂, FeGe, FeSi and Cr₃Si lay about 0.1 to 0.2 eV per atom above measured ones, but those of Pt's alloys with Cr or Fe (CrPt₃, FePt, FePt₃ and Fe₃Pt) lay about as far below.", "r²SCAN can give a metal moments that are too large, or that the real one lacks, and can choose the wrong order."], "structure": {"cell": {"a": 3.035, "c": 12.914}, "sites": [["Ti", "2d", "1/3", "2/3", 0.0892], ["Cr", "2d", "1/3", "2/3", 0.4221], ["Ga", "2d", "1/3", "2/3", 0.7407], ["C", "1a", 0, 0, 0], ["C", "1b", 0, 0, 0.5]], "relaxed_in": "r²SCAN", "before_relaxation": {"source": "a calculated one from the Open Quantum Materials Database", "space_group": "P-3m1", "cell": {"a": 2.986, "c": 12.84}, "sites": [["Ti", "2d", "1/3", "2/3", 0.0915], ["Cr", "2d", "1/3", "2/3", 0.4221], ["Ga", "2d", "1/3", "2/3", 0.7356], ["C", "1a", 0, 0, 0], ["C", "1b", 0, 0, 0.5]]}}, "values": {"formation_energy_eV_per_atom": -0.462, "energy_above_hull_meV_per_atom": 91, "cohesive_energy_eV_per_atom": 5.12, "band_gap_eV": 0.0, "states_at_fermi_level_per_eV_per_atom": 0.37, "unenhanced_sommerfeld_coefficient_mJ_per_K2_per_mol_of_atoms": 0.87, "density_g_per_cm3": 5.86, "volume_Å3_per_atom": 12.87, "magnetic_order": "antiferromagnetic", "kind_of_order_is_decided_in_this_method": true, "net_moment_μB_per_formula_unit": 0.0, "dimensions_of_bonding": 3, "is_polar": false, "nearest_neighbours_Å": {"Cr–C": 2.02, "Ti–C": 2.1, "Cr–Ga": 2.74}, "neighbours": {"Ti": "3 C at 2.10 Å, 3 Ga at 2.81 Å and 9 Ti (3 at 2.89 and 6 at 3.03 Å)", "Cr": "3 C at 2.02 Å, 9 Cr (3 at 2.67 and 6 at 3.03 Å) and 3 Ga at 2.74 Å", "Ga": "3 Cr at 2.74 Å, 3 Ti at 2.81 Å and 6 Ga at 3.03 Å [anticuboctahedron]", "C1": "6 Ti at 2.10 Å [CTi₆ octahedron]", "C2": "6 Cr at 2.02 Å [CCr₆ octahedron, angles 83 to 97°]"}, "lowest_mixture_of_other_formulas": [{"formula": "TiC", "space_group": "Fm-3m", "share_of_atoms": 0.5, "formation_energy_eV_per_atom": -0.98, "structure_is_from": "the Materials Project"}, {"formula": "CrGa", "space_group": "P4/mmm", "share_of_atoms": 0.5, "formation_energy_eV_per_atom": -0.126, "structure_is_by_analogy": true}], "energy_above_that_mixture_meV_per_atom": 91}, "notes_on_the_results": {"notes": ["Through its 3 C, Ti shares edges with 3 Ti, and corners with 9 Ti (Ti–C–Ti 93 to 180°). Through its 3 C, Cr shares edges with 3 Cr, and corners with 9 Cr (Cr–C–Cr 97 to 180°). That count leaves out Ga.", "The formation energy is relative to ω-Ti (lower in r²SCAN than its usual form), antiferromagnetic bcc Cr, α-Ga and graphite."]}, "run_times": {"relaxation_and_ground_state": ["The learned potential PET-OMat, first guess at the structure, which DFT may not use (8 atoms): 10 s on 4 vCPUs (AMD EPYC).", "r²SCAN single point, 14 runs: from 7 s (8 atoms, 128 k-points, spin-polarised) to 24 s (8 atoms, 972 k-points, spin-polarised) on 4 vCPUs, summing to 3.4 min.", "r²SCAN single point, 19 runs (spin-polarised): from 8 s (16 atoms, 225 k-points, light settings) to 58 s (32 atoms, 144 k-points, light settings) on 16 vCPUs (AMD EPYC), summing to 7.0 min.", "r²SCAN relaxation, 9 runs (spin-polarised): from 12 s (8 atoms, 441 k-points, 6 steps) to 53 s (16 atoms, 180 k-points, 7 steps) on 16 vCPUs (AMD EPYC), summing to 3.4 min.", "r²SCAN single point with band energies (16 atoms, 578 k-points, bands at 122 k-points, spin-polarised): 21 s on 16 vCPUs (AMD EPYC).", "Together these used 3.1 vCPU-hours."]}}